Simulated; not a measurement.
{"material": "Pnma GeSe(001) on Pn-3m SiC₂N₄(110)", "family": "junctions of semiconductors and insulators", "design": {"substrate": "SiC2N4", "film": "GeSe", "fit": 1}, "method": "One abrupt interface between two stoichiometric slabs in vacuum, at 0 K, with the film strained to the substrate. Indices are on the axes of each space group's standard setting. Each crystal was relaxed beforehand in r²SCAN+rVV10 in VASP. The learned potential PET-MAD ranked its faces and endings, and with D3 chose the arrangement, and but for magnetic metals and some other magnets set the film's thinning and inner displacements and each slab's far face, which DFT holds as they are. r²SCAN+rVV10 in our DFT code (PAW, 480 eV, dipole correction) relaxed up to 6 Å on each side of the interface, and the same atoms of each slab alone, for up to three pairs of endings. The values are those of the pair with the highest work of separation less the cost of its two cuts, which is the potential's less what the bare slabs gain in DFT. Band edges are those of the unstrained bulk crystals in HSE06, plus any spin–orbit shift from r²SCAN in VASP, lined up by the atoms' potentials in each slab's middle, and followed to the interface along any field there.", "check_against_measurements": {"summary": "The valence offsets were compared with published measurements on 103 pairs, whatever face was measured, and the conduction offsets on 40, many of them derived from measured gaps. They were 0.91 and 0.93 eV off (root mean square). Half of the valence offsets were within 0.38 eV, but 19 missed by over 1 eV, and the worst by 3.9 eV. Sorted afterwards, those with a face that is said to be made neutral by a partly filled plane, or with a warning of a field, did no better than predicting no change, and those with a gap of over 6 eV were about 1.2 eV off. The work and the dipole are unchecked. About a fifth of the library was added after this comparison: most of its magnets, ordered alloys and semimetals, every crystal of over 24 atoms, and those with Pr, Nd or a noble gas.", "properties": {"valence offset": {"bar": "missed, with a mean error in a change of 0.92 eV, against a bar of 0.35 and 1.76 for predicting no change", "least_change_taken_as_resolved": "0.95 eV"}, "conduction offset": {"bar": "missed, with a mean error in a change of 0.70 eV, against a bar of 0.35 and 1.42 for predicting no change", "least_change_taken_as_resolved": "0.95 eV"}}}, "warnings": ["Nothing tests how far the two crystals would react in time, or whether this interface could be grown. Other faces, endings or oxygen contents can give very different values."], "caution": "Some of these results are doubtful; see the notes after them.", "substrate": {"formula": "SiC2N4", "space_group": "Pn-3m", "lattice_lengths_A": [6.639, 6.639, 6.639], "face": "(110)", "cells_in_the_ending": 1, "outer_planes_before_relaxing": "N, C at 1.0 Å, N at 2.0 Å (the cut goes through a plane of N₂, and leaves it partly filled, with N)", "on_the_relaxed_bare_face": "each element's outermost atom lies at a depth of 0.0 Å for N, 0.0 Å for C and 0.7 Å for Si", "hse06_gap_eV": 5.56, "r2scan_rvv10_gap_without_spin_orbit_coupling_eV": 4.79, "spin_orbit_coupling_included": false, "bare_ionisation_energy_eV": 7.16, "bare_electron_affinity_eV": 1.6}, "film": {"formula": "GeSe", "space_group": "Pnma", "lattice_lengths_A": [10.904, 3.785, 4.571], "face": "(001)", "cells_in_the_ending": 1, "outer_planes_before_relaxing": "Ge, Se₂ at 1.8 Å, Ge at 2.3 Å", "on_the_relaxed_bare_face": "each element's outermost atom lies at a depth of 0.0 Å for Ge and 1.2 Å for Se", "note": "The lattice lengths are the unstrained crystal's, and the bare levels the strained film's.", "hse06_gap_eV": 1.33, "r2scan_rvv10_gap_without_spin_orbit_coupling_eV": 1.04, "spin_orbit_coupling_included": true, "bare_ionisation_energy_eV": 4.85, "bare_electron_affinity_eV": 3.51}, "fit": "3 cells of GeSe(001) on 2 of SiC₂N₄(110), with [010] along [1-11], in 124.7 Å² and 232 atoms; the film is strained by +1.3% and −0.6% in the plane and −0.7% along its normal", "values": {"valence_offset_eV": 2.37, "conduction_offset_eV": -1.86, "work_of_separation_J_per_m2": 0.25, "shortest_distance_across_A": 1.94, "interface_dipole_eV": 0.05, "alignment": "straddling (type I), with the lower conduction edge in GeSe and the higher valence edge in GeSe"}, "standard_errors": {}, "definitions": {"valence_offset_eV": "The film's valence edge less the substrate's.", "conduction_offset_eV": "The film's conduction edge less the substrate's.", "work_of_separation_J_per_m2": "The energy to part the interface into two relaxed slabs, with the film still strained.", "shortest_distance_across_A": "The shortest distance between an atom of the substrate and one of the film.", "interface_dipole_eV": "How far joining raises the film's levels against the substrate's, from where a common vacuum level puts them."}, "search": ["the learned potential PET-MAD, with D3's dispersion, relaxed 32 placings, and has a work of separation of 0.10 J/m² for this one", "SiC₂N₄ ends, before relaxing and in one cell of its face, in N, C at 1.0 Å, N at 2.0 Å (the cut goes through a plane of N₂, and leaves it partly filled, with N)", "GeSe ends, before relaxing and in one cell of its face, in Ge, Se₂ at 1.8 Å, Ge at 2.3 Å"], "other_endings": [], "bonding": "shortest distance across 1.94 Å (Ge–N, the film's atom first); contacts within 1.17 times their covalent radii and 0.7 Å of both atoms' shortest: Ge–N 0.8 per nm² at 1.94 Å, Ge–Si 0.8 per nm² at 2.40 Å", "structure": {"cell_A": [[6.639, 9.39, 0.0], [-6.639, 9.39, 0.0], [0.0, 0.0, 56.0]], "symbols": "N C N Si Si C C N N N N N N C C N N Si Si C C N N N N N N C C N N Si Si C C N N N N N N C C N N Si Si C C N N N N N C N N C N Si Si C C N N N N N N C C N N Si Si C C N N N N N N C C N N Si Si C C N N N N N N C C N N Si Si C C N N N N N C N Ge Se Se Ge Ge Se Se Ge Ge Se Se Ge Ge Se Se Ge Ge Se Se Ge Ge Se Se Ge Ge Se Se Ge Ge Se Se Ge Ge Se Se Ge Ge Se Se Ge Ge Se Se Ge Ge Se Se Ge Ge Se Se Ge Ge Se Se Ge Ge Se Se Ge Ge Se Se Ge Ge Se Se Ge Ge Se Se Ge Ge Se Se Ge Ge Se Se Ge Ge Se Se Ge Ge Se Se Ge Ge Se Se Ge Ge Se Se Ge Ge Se Se Ge Ge Se Se Ge Ge Se Se Ge Ge Se Se Ge Ge Se Se Ge Ge Se Se Ge", "substrate_atoms": 112, "positions_from_the_learned_potential_A": [[1.83, 4.97, 6.84], [1.46, 5.06, 7.96], [1.13, 5.14, 9.18], [-0.05, 5.15, 10.29], [-2.95, 9.83, 10.81], [4.73, 7.36, 10.42], [-1.57, 12.06, 10.18], [3.88, 8.24, 10.66], [-1.18, 15.85, 10.2], [-1.98, 10.89, 10.06], [-1.09, 13.13, 10.25], [-4.21, 10.39, 11.72], [0.52, 5.23, 11.88], [-4.94, 9.84, 12.54], [1.46, 4.98, 12.6], [-5.67, 9.39, 13.35], [2.35, 4.69, 13.35], [0.0, 0.0, 14.71], [3.32, 4.69, 14.71], [-1.66, 11.74, 14.71], [4.98, 7.04, 14.71], [-2.35, 12.72, 14.71], [-0.97, 10.76, 14.71], [4.29, 6.06, 14.71], [-0.97, 17.41, 14.71], [2.35, 4.69, 16.08], [-5.67, 9.39, 16.08], [1.66, 4.69, 17.06], [-4.98, 9.39, 17.06], [0.97, 4.69, 18.04], [-4.29, 9.39, 18.04], [0.0, 4.69, 19.41], [-3.32, 9.39, 19.41], [4.98, 7.04, 19.41], [-1.66, 11.74, 19.41], [4.29, 8.02, 19.41], [-0.97, 15.45, 19.41], [-2.35, 10.76, 19.41], [-0.97, 12.72, 19.41], [-4.34, 9.44, 20.77], [0.97, 4.69, 20.79], [-5.11, 8.61, 21.17], [1.39, 4.7, 21.91], [0.75, 17.15, 21.58], [1.81, 4.76, 23.06], [-0.03, 17.17, 23.06], [-3.77, 13.28, 24.03], [-2.97, 10.76, 23.47], [-1.61, 14.86, 23.55], [-3.81, 11.61, 23.72], [-2.23, 9.86, 23.17], [-2.16, 13.84, 23.9], [-1.01, 15.83, 23.17], [1.1, 17.19, 24.31], [-4.79, 8.16, 25.18], [2.18, 9.15, 25.63], [1.83, 14.36, 6.84], [1.46, 14.45, 7.96], [1.13, 14.53, 9.18], [-0.05, 14.54, 10.29], [3.69, 9.83, 10.81], [-1.91, 7.36, 10.42], [-1.57, 2.67, 10.18], [-2.76, 8.24, 10.66], [-1.18, 6.46, 10.2], [4.66, 10.89, 10.06], [-1.09, 3.74, 10.25], [2.43, 10.39, 11.72], [0.52, 14.62, 11.88], [1.7, 9.84, 12.54], [1.46, 14.37, 12.6], [0.97, 9.39, 13.35], [2.35, 14.08, 13.35], [0.0, 9.39, 14.71], [3.32, 14.08, 14.71], [4.98, 11.74, 14.71], [-1.66, 7.04, 14.71], [4.29, 12.72, 14.71], [5.67, 10.76, 14.71], [-2.35, 6.06, 14.71], [-0.97, 8.02, 14.71], [2.35, 14.08, 16.08], [0.97, 9.39, 16.08], [1.66, 14.08, 17.06], [1.66, 9.39, 17.06], [0.97, 14.08, 18.04], [2.35, 9.39, 18.04], [-0.0, 14.08, 19.41], [3.32, 9.39, 19.41], [-1.66, 7.04, 19.41], [4.98, 11.74, 19.41], [-2.35, 8.02, 19.41], [-0.97, 6.06, 19.41], [4.29, 10.76, 19.41], [-0.97, 3.33, 19.41], [2.33, 9.42, 20.8], [1.04, 13.99, 20.8], [1.23, 9.39, 21.29], [1.95, 13.45, 21.32], [0.13, 9.42, 21.79], [2.86, 12.85, 21.92], [-0.81, 8.97, 23.11], [-2.23, 3.54, 22.43], [5.39, 10.37, 22.97], [-1.43, 6.15, 22.91], [-1.49, 2.18, 22.92], [5.65, 9.21, 23.11], [-1.53, 4.91, 22.96], [-1.29, 7.32, 22.92], [0.01, 9.11, 24.56], [1.12, 9.09, 25.05], [-3.97, 8.49, 26.05], [-2.11, 7.33, 49.16], [-1.83, 9.48, 47.81], [4.13, 12.31, 47.89], [-3.92, 10.96, 47.34], [-1.72, 4.7, 46.22], [-4.79, 9.22, 45.68], [0.31, 3.27, 45.6], [-2.73, 7.77, 45.04], [-0.58, 1.55, 43.92], [-1.89, 9.52, 43.36], [4.04, 12.37, 43.26], [-3.92, 10.96, 42.79], [-1.71, 4.7, 41.57], [-4.81, 9.24, 41.09], [0.32, 3.26, 40.99], [-2.78, 7.8, 40.52], [-0.57, 1.53, 39.3], [-1.89, 9.52, 38.82], [4.04, 12.37, 38.72], [-3.92, 10.96, 38.25], [-1.71, 4.7, 37.03], [-4.81, 9.24, 36.55], [0.32, 3.26, 36.45], [-2.78, 7.8, 35.98], [-0.57, 1.53, 34.76], [-1.89, 9.52, 34.28], [4.04, 12.37, 34.18], [-3.92, 10.96, 33.71], [-1.71, 4.7, 32.49], [-4.81, 9.24, 32.01], [0.34, 3.26, 31.93], [-2.75, 7.87, 31.45], [-0.56, 1.61, 30.21], [-1.89, 9.55, 29.68], [4.0, 12.4, 29.67], [-3.83, 11.07, 29.21], [-2.27, 5.12, 28.29], [-4.92, 9.3, 27.56], [0.25, 3.4, 27.28], [0.05, 1.26, 26.08], [2.32, 13.59, 49.16], [-4.05, 6.35, 47.81], [1.91, 9.18, 47.89], [0.5, 17.22, 47.34], [2.71, 10.96, 46.22], [-0.36, 15.48, 45.68], [4.73, 9.53, 45.6], [1.69, 14.03, 45.04], [3.84, 7.81, 43.92], [-4.1, 6.39, 43.36], [1.83, 9.24, 43.26], [0.51, 17.22, 42.79], [2.72, 10.96, 41.57], [-0.39, 15.5, 41.09], [4.75, 9.52, 40.99], [1.64, 14.06, 40.52], [3.85, 7.79, 39.3], [-4.1, 6.39, 38.82], [1.83, 9.24, 38.72], [0.51, 17.22, 38.25], [2.72, 10.96, 37.03], [-0.39, 15.5, 36.55], [4.75, 9.52, 36.45], [1.64, 14.06, 35.98], [3.85, 7.79, 34.76], [-4.1, 6.39, 34.28], [1.83, 9.24, 34.18], [0.51, 17.22, 33.71], [2.72, 10.96, 32.49], [-0.39, 15.5, 32.01], [4.75, 9.53, 31.85], [1.62, 13.99, 31.44], [3.87, 7.8, 30.18], [-4.09, 6.41, 29.79], [1.82, 9.21, 29.49], [0.28, 17.01, 29.06], [2.71, 11.02, 27.89], [-0.26, 15.37, 27.39], [4.8, 9.59, 27.43], [3.74, 8.01, 25.71], [0.11, 10.46, 49.16], [0.38, 12.61, 47.81], [-0.3, 6.05, 47.89], [-1.71, 14.09, 47.34], [0.49, 7.83, 46.22], [-2.57, 12.35, 45.68], [2.52, 6.4, 45.6], [-0.52, 10.9, 45.04], [1.63, 4.68, 43.92], [0.33, 12.65, 43.36], [-0.38, 6.11, 43.26], [-1.71, 14.09, 42.79], [0.51, 7.83, 41.57], [-2.6, 12.37, 41.09], [2.53, 6.39, 40.99], [-0.57, 10.93, 40.52], [1.64, 4.66, 39.3], [0.33, 12.65, 38.82], [-0.38, 6.11, 38.72], [-1.71, 14.09, 38.25], [0.51, 7.83, 37.03], [-2.6, 12.37, 36.55], [2.53, 6.39, 36.45], [-0.57, 10.93, 35.98], [1.64, 4.66, 34.76], [0.33, 12.65, 34.28], [-0.38, 6.11, 34.18], [-1.71, 14.09, 33.71], [0.51, 7.83, 32.49], [-2.6, 12.37, 32.01], [2.54, 6.4, 31.87], [-0.55, 10.94, 31.41], [1.61, 4.67, 30.22], [0.32, 12.62, 29.71], [-0.44, 6.15, 29.72], [-1.63, 14.17, 29.08], [0.41, 7.76, 27.93], [-2.49, 12.29, 27.41], [2.56, 6.37, 27.42], [2.33, 4.17, 26.4]], "relaxed_positions_A": [[1.83, 4.97, 6.84], [1.46, 5.06, 7.96], [1.13, 5.14, 9.18], [-0.05, 5.15, 10.29], [-2.95, 9.83, 10.81], [4.73, 7.36, 10.42], [-1.57, 12.06, 10.18], [3.88, 8.24, 10.66], [-1.18, 15.85, 10.2], [-1.98, 10.89, 10.06], [-1.09, 13.13, 10.25], [-4.21, 10.39, 11.72], [0.52, 5.23, 11.88], [-4.94, 9.84, 12.54], [1.46, 4.98, 12.6], [-5.67, 9.39, 13.35], [2.35, 4.69, 13.35], [0.0, 0.0, 14.71], [3.32, 4.69, 14.71], [-1.66, 11.74, 14.71], [4.98, 7.04, 14.71], [-2.35, 12.72, 14.71], [-0.97, 10.76, 14.71], [4.29, 6.06, 14.71], [-0.97, 17.41, 14.71], [2.35, 4.69, 16.08], [-5.67, 9.39, 16.08], [1.66, 4.69, 17.06], [-4.98, 9.39, 17.06], [0.97, 4.69, 18.04], [-4.29, 9.39, 18.04], [0.0, 4.69, 19.41], [-3.32, 9.39, 19.41], [4.98, 7.04, 19.41], [-1.66, 11.74, 19.41], [4.29, 8.02, 19.41], [-0.97, 15.45, 19.41], [-2.35, 10.76, 19.41], [-0.97, 12.72, 19.41], [-4.31, 9.45, 20.77], [0.98, 4.73, 20.79], [-5.33, 9.01, 21.23], [1.26, 4.59, 21.94], [0.26, 18.01, 21.68], [1.55, 4.5, 23.12], [-0.43, 17.44, 23.12], [-3.79, 13.32, 24.07], [-2.79, 10.77, 23.56], [-2.02, 15.26, 23.21], [-3.57, 11.67, 23.81], [-2.11, 9.82, 23.28], [-2.38, 14.18, 23.62], [-1.65, 16.32, 22.76], [0.84, 16.44, 23.86], [-5.08, 6.04, 23.88], [2.43, 9.07, 25.5], [1.83, 14.36, 6.84], [1.46, 14.45, 7.96], [1.13, 14.53, 9.18], [-0.05, 14.54, 10.29], [3.69, 9.83, 10.81], [-1.91, 7.36, 10.42], [-1.57, 2.67, 10.18], [-2.76, 8.24, 10.66], [-1.18, 6.46, 10.2], [4.66, 10.89, 10.06], [-1.09, 3.74, 10.25], [2.43, 10.39, 11.72], [0.52, 14.62, 11.88], [1.7, 9.84, 12.54], [1.46, 14.37, 12.6], [0.97, 9.39, 13.35], [2.35, 14.08, 13.35], [0.0, 9.39, 14.71], [3.32, 14.08, 14.71], [4.98, 11.74, 14.71], [-1.66, 7.04, 14.71], [4.29, 12.72, 14.71], [5.67, 10.76, 14.71], [-2.35, 6.06, 14.71], [-0.97, 8.02, 14.71], [2.35, 14.08, 16.08], [0.97, 9.39, 16.08], [1.66, 14.08, 17.06], [1.66, 9.39, 17.06], [0.97, 14.08, 18.04], [2.35, 9.39, 18.04], [0.0, 14.08, 19.41], [3.32, 9.39, 19.41], [-1.66, 7.04, 19.41], [4.98, 11.74, 19.41], [-2.35, 8.02, 19.41], [-0.97, 6.06, 19.41], [4.29, 10.76, 19.41], [-0.97, 3.33, 19.41], [2.33, 9.4, 20.77], [0.99, 14.08, 20.77], [1.23, 9.34, 21.28], [1.93, 13.5, 21.25], [0.14, 9.31, 21.78], [2.87, 12.93, 21.76], [-0.73, 8.85, 23.16], [-3.1, 3.91, 23.29], [4.75, 10.63, 23.68], [-1.51, 6.09, 23.1], [-2.46, 2.32, 23.79], [5.33, 9.54, 23.65], [-1.72, 4.89, 23.22], [-1.25, 7.25, 22.94], [0.2, 9.0, 24.55], [1.34, 9.0, 24.98], [-4.35, 5.04, 23.94], [-2.03, 7.32, 49.05], [-1.75, 9.47, 47.7], [4.21, 12.3, 47.78], [-3.85, 10.95, 47.23], [-1.64, 4.69, 46.11], [-4.71, 9.21, 45.57], [0.38, 3.26, 45.49], [-2.65, 7.76, 44.93], [-0.5, 1.54, 43.81], [-1.81, 9.51, 43.25], [4.12, 12.36, 43.15], [-3.84, 10.95, 42.68], [-1.63, 4.69, 41.46], [-4.74, 9.23, 40.98], [0.4, 3.24, 40.88], [-2.7, 7.79, 40.41], [-0.5, 1.52, 39.19], [-1.81, 9.51, 38.71], [4.12, 12.36, 38.61], [-3.84, 10.95, 38.14], [-1.63, 4.69, 36.92], [-4.74, 9.23, 36.44], [0.4, 3.24, 36.34], [-2.7, 7.79, 35.87], [-0.5, 1.52, 34.65], [-1.81, 9.51, 34.17], [4.12, 12.36, 34.07], [-3.84, 10.95, 33.6], [-1.63, 4.69, 32.38], [-4.74, 9.23, 31.9], [0.4, 3.25, 31.84], [-2.66, 7.85, 31.38], [-0.47, 1.58, 30.11], [-1.82, 9.54, 29.62], [4.06, 12.37, 29.61], [-3.88, 10.91, 29.05], [-2.21, 5.09, 28.23], [-4.55, 9.12, 27.36], [0.39, 3.3, 27.24], [0.37, 1.05, 26.07], [2.4, 13.58, 49.05], [-3.97, 6.34, 47.7], [1.99, 9.17, 47.78], [0.58, 17.21, 47.23], [2.79, 10.95, 46.11], [-0.28, 15.47, 45.57], [4.81, 9.52, 45.49], [1.77, 14.02, 44.93], [3.92, 7.8, 43.81], [-4.02, 6.38, 43.25], [1.91, 9.23, 43.15], [0.59, 17.21, 42.68], [2.8, 10.95, 41.46], [-0.31, 15.49, 40.98], [4.82, 9.5, 40.88], [1.72, 14.05, 40.41], [3.93, 7.78, 39.19], [-4.02, 6.38, 38.71], [1.91, 9.23, 38.61], [0.59, 17.21, 38.14], [2.8, 10.95, 36.92], [-0.31, 15.49, 36.44], [4.82, 9.5, 36.34], [1.72, 14.05, 35.87], [3.93, 7.78, 34.65], [-4.02, 6.38, 34.17], [1.91, 9.23, 34.07], [0.59, 17.21, 33.6], [2.8, 10.95, 32.38], [-0.31, 15.49, 31.9], [4.83, 9.51, 31.76], [1.68, 13.97, 31.35], [3.98, 7.76, 30.09], [-4.01, 6.38, 29.72], [1.91, 9.21, 29.43], [0.47, 17.12, 28.86], [2.88, 10.97, 27.78], [-0.14, 15.36, 27.27], [4.98, 9.52, 27.44], [3.96, 7.9, 25.76], [0.18, 10.45, 49.05], [0.46, 12.6, 47.7], [-0.22, 6.04, 47.78], [-1.63, 14.08, 47.23], [0.57, 7.82, 46.11], [-2.5, 12.34, 45.57], [2.6, 6.39, 45.49], [-0.44, 10.89, 44.93], [1.71, 4.67, 43.81], [0.4, 12.64, 43.25], [-0.31, 6.1, 43.15], [-1.63, 14.08, 42.68], [0.58, 7.82, 41.46], [-2.52, 12.36, 40.98], [2.61, 6.37, 40.88], [-0.49, 10.92, 40.41], [1.72, 4.65, 39.19], [0.4, 12.64, 38.71], [-0.31, 6.1, 38.61], [-1.63, 14.08, 38.14], [0.58, 7.82, 36.92], [-2.52, 12.36, 36.44], [2.61, 6.37, 36.34], [-0.49, 10.92, 35.87], [1.72, 4.65, 34.65], [0.4, 12.64, 34.17], [-0.31, 6.1, 34.07], [-1.63, 14.08, 33.6], [0.58, 7.82, 32.38], [-2.52, 12.36, 31.9], [2.62, 6.38, 31.77], [-0.49, 10.93, 31.31], [1.7, 4.62, 30.12], [0.38, 12.62, 29.61], [-0.37, 6.14, 29.68], [-1.53, 14.21, 28.98], [0.44, 7.77, 27.9], [-2.4, 12.29, 27.37], [2.63, 6.35, 27.43], [2.42, 4.17, 26.42]], "largest_force_eV_per_A": 0.071}, "notes_on_the_results": {"warnings": ["The slab of SiC₂N₄ carries a field, by which its levels are put 0.25 eV higher at the interface than in its middle. The values are less sure for that.", "Alone, the slab of SiC₂N₄ has states deep in its gap, as a face that isn't fully reconstructed does. Its bare levels, the dipole and the work may therefore be far from a real surface's, and so may the line-up where the crystals hardly bond.", "The joined cell has rearranged, moving an atom of N in SiC₂N₄ by 5.6 Å and an atom of Ge in GeSe by 1.2 Å, and another search could end elsewhere.", "Alone, the slab of SiC₂N₄ has rearranged, moving an atom of N by 3.5 Å. Its bare levels are that slab's, and the work is measured against it.", "In the joined cell, through much of the slab of SiC₂N₄, some distances between neighbours have changed by about 0.7 Å beyond any strain, so it may no longer have the structure that is named.", "The calculated cell of GeSe differs in shape from its measured one by over 5%, so the fit and the strains may not be the real crystal's."]}, "run_times": ["structure search with the learned potential PET-MAD and D3 (232 atoms): 1,040 s on 16 vCPUs (AMD EPYC).", "r²SCAN+rVV10 potentials and edges of a bulk crystal in our DFT code, 2 runs (8 to 14 atoms): 5 to 7 s each on 16 vCPUs (AMD EPYC).", "HSE06 band edges of a bulk crystal in our DFT code, 2 runs (8 to 14 atoms): 7 to 10 s each on 16 vCPUs (AMD EPYC).", "r²SCAN+rVV10 relaxation of a slab in our DFT code, 4 runs (112 to 232 atoms): 180 to 3,843 s each on 16 vCPUs (AMD EPYC).", "r²SCAN+rVV10 single point of a slab in our DFT code, 3 runs (112 to 232 atoms): 45 to 724 s each on 16 vCPUs (AMD EPYC, Intel Xeon)."]}